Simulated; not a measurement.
{"formula": "Cu3V(PO4)4", "space_group": "Pm", "property": "band gap", "method": {"name": "HSE06, without phonons or spin–orbit coupling", "program": "dft", "known_error": "In our tests on nine magnetic oxides of copper, HSE06's gap was always wider than the measured one, by 1.4 eV on average."}, "notes": ["The least direct gap is taken within one spin.", "HSE06 can hold up moments and open a false gap in a compound of more than divalent copper that is really a metal.", "Coordinates of k are in the reciprocal axes of the conventional cell.", "The remaining notes are on the crystal's structure and ground state.", "Without a U, r²SCAN can turn an insulating oxide or halide with moments into a metal.", "r²SCAN can give a metal moments that are too large, or that the real one lacks, and can choose the wrong order."], "caution": "The crystal's structure or ground state is in some doubt; see the notes after the results.", "structure": {"cell": {"a": 4.777, "b": 5.793, "c": 9.631, "beta": 90.28}, "sites": [["Cu", "1a", 0, 0, 0], ["Cu", "1a", 0.3535, 0, 0.5101], ["Cu", "1b", 0.5217, 0.5, 0.9488], ["V", "1b", 0.8922, 0.5, 0.4469], ["P", "1a", 0.5469, 0, 0.8191], ["P", "1a", 0.862, 0, 0.3147], ["P", "1b", 0.0475, 0.5, 0.1255], ["P", "1b", 0.3153, 0.5, 0.6326], ["O", "1a", 0.1753, 0, 0.3375], ["O", "1a", 0.2326, 0, 0.8408], ["O", "1a", 0.5949, 0, 0.6618], ["O", "1a", 0.7713, 0, 0.1658], ["O", "1b", 0.0909, 0.5, 0.2926], ["O", "1b", 0.2865, 0.5, 0.7855], ["O", "1b", 0.6204, 0.5, 0.5841], ["O", "1b", 0.733, 0.5, 0.1138], ["O", "2c", 0.1996, 0.2895, 0.0671], ["O", "2c", 0.1494, 0.3024, 0.5565], ["O", "2c", 0.7057, 0.2052, 0.8889], ["O", "2c", 0.7284, 0.216, 0.3925]], "relaxed_in": "r²SCAN", "starting_structure": "a calculated one from the Materials Project"}, "values": {"band_gap_eV": 0.6, "gap_type": "indirect", "valence_top_at": "zone-boundary point k = (0.5, 0, −0.5)", "conduction_bottom_at": "zone-boundary point k = (0.5, 0.5, 0)", "least_direct_gap_eV": 1.17, "least_direct_gap_at": "zone-boundary point k = (0, 0.5, 0.5)"}, "ground_state": {"method": "r²SCAN", "program": "dft", "energy_above_hull_meV_per_atom": 86, "band_gap_eV": 0.0, "magnetic_order": "ferrimagnetic", "kind_of_order_is_decided_in_this_method": false}, "notes_on_the_results": {"notes": ["Both edges belong to the minority spin.", "The structure was relaxed as a metal's, since r²SCAN leaves it no gap.", "The remaining notes are on the crystal's structure and ground state.", "The magnetic order is undecided, since the lowest states are too close to rank with confidence."]}, "run_times": {"this_property": ["HSE06 single point with band energies (24 atoms, 64 k-points, bands at 2 k-points, spin-polarised): 2.8 min on 16 vCPUs (AMD EPYC).", "HSE06 single point with band energies (24 atoms, 64 k-points, bands at 2 k-points, spin-polarised): 1.8 min on 32 vCPUs (AMD EPYC).", "PBEsol+U single point, 2 runs (24 atoms, 12 k-points, spin-polarised): 18 to 19 s each on 4 vCPUs (AMD EPYC).", "PBEsol+U search for the lowest filling of the orbitals (24 atoms, 12 k-points, spin-polarised, light settings): 48 s on 4 vCPUs (AMD EPYC).", "Together these used 1.8 vCPU-hours."]}}